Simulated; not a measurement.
{"formula": "Cs3Ag2PuCl8", "space_group": "C2/m", "property": "orbital make-up of the electronic states", "method": {"name": "r²SCAN+U (U = 1 eV on Pu), with Löwdin's projections of the states", "program": "dft", "known_error": "We haven't tested it with a U on an f shell, and without a U another choice of orbitals often changes a share by 10 to 60% of itself, and typically moves a centre by 0.1 eV, or by 0.3 for an early metal's d and 0.7 for a metal's p."}, "notes": ["The DFT code projects the states on free atoms' orbitals, made orthogonal by Löwdin's method, and our own script averages over energy, so counts and shares are approximate.", "A shell's centre is the mean energy of the middle 80% of its filled states, over all its element's atoms, and its marks are the means around their 10% and 90% points. Its count includes its share of the bonds, so a formally empty shell has one too.", "Energies are from the valence-band top, and states are counted down to −12 eV, or −17 for Cs 5p, Pu 6d and Cl 3p. A shell may have gaps between its marks, so its centre is a mean and needn't be a level. Weight in a distant band can pull a mark far out, and the centre too.", "The U lowers the filled states of the shell that it acts on and raises the empty ones, so these figures depend on its size.", "In reality the 5f states of Pu are much changed by spin–orbit coupling and by correlation, which are left out, so their figures are only a rough guide.", "The shares of the highest filled and the lowest empty state are means over any states that are degenerate with them. Those within 0.3 eV can differ, since a flatter band nearby can outweigh that state.", "The rest of the states lies in shells that aren't named, such as most elements' outer s, or in no orbital, as between the atoms. Most metals' empty p shells aren't projected on, so their neighbours' counts and shares take in part of that weight.", "The empty d shell of Cs isn't projected on, so the other atoms' shares take in part of that weight.", "The d shell of Pu is wide enough to take in part of the neighbours' states, so its weight in the filled states can be too high.", "These states are calculated without spin–orbit coupling, which would split Cs 5p.", "The remaining notes are on the crystal's structure and ground state.", "With spin–orbit coupling a gap in r²SCAN+U is usually too narrow, so it needn't be nearer the real one than the gap without.", "r²SCAN+U can choose the wrong magnetic order, or give one to a crystal that really has none."], "caution": "The crystal's structure or ground state is in some doubt; see the notes after the results.", "values": {"filled_shells": {"Cs 5p": {"electrons_per_atom": 6.0, "centre_eV": -7.61, "lower_mark_eV": -7.9, "upper_mark_eV": -7.4}, "Ag 4d": {"electrons_per_atom": 9.9, "centre_eV": -2.05, "lower_mark_eV": -3.6, "upper_mark_eV": -0.7}, "Pu 6d": {"electrons_per_atom": 1.9, "centre_eV": null, "lower_mark_eV": null, "upper_mark_eV": -2.4}, "Pu 5f": {"electrons_per_atom": 5.3, "centre_eV": -0.58, "lower_mark_eV": -2.3, "upper_mark_eV": 0.0}, "Cl 3p": {"electrons_per_atom": 5.6, "centre_eV": -2.61, "lower_mark_eV": -4.0, "upper_mark_eV": -0.8}}, "shares_within_0.3_eV_of_the_valence_band_top_percent": {"Pu 5f": 88, "Cl 3p": 9, "Ag 4d": 2, "the rest": 1}, "shares_within_0.3_eV_of_the_conduction_band_bottom_percent": {"Pu 5f": 91, "Cl 3p": 6, "the rest": 3}, "shares_of_the_highest_filled_state_percent": {"Pu 5f": 91, "Cl 3p": 6, "Ag 4d": 3, "the rest": 1}, "shares_of_the_lowest_empty_state_percent": {"Pu 5f": 93, "Cl 3p": 4, "the rest": 3}, "other_spins_edge_below_the_valence_band_top_eV": 0.53, "other_spins_edge_above_the_conduction_band_bottom_eV": 1.57, "top_and_bottom_have_opposite_spins": false}, "structure": {"cell": {"a": 13.025, "b": 7.444, "c": 10.156, "beta": 91.03}, "sites": [["Cs", "2a", 0, 0, 0], ["Cs", "4i", 0.3349, 0, 0.6308], ["Ag", "4i", 0.3244, 0, 0.1843], ["Pu", "2c", 0, 0, 0.5], ["Cl", "4i", 0.1638, 0, 0.336], ["Cl", "4i", 0.34, 0, 0.9499], ["Cl", "8j", 0.0858, 0.25, 0.6602]], "relaxed_in": "r²SCAN+U (U = 1 eV on Pu)", "starting_structure": "a calculated one from the Alexandria database"}, "ground_state": {"method": "r²SCAN+U", "program": "dft", "energy_above_hull_meV_per_atom": 65, "magnetic_order": "ferromagnetic", "kind_of_order_is_decided_in_this_method": false}, "notes_on_the_results": {"notes": ["Part of Pu 6d lies far down, among the s bands, which pull its lower mark down to −15.2 eV, and can pull its centre too, which comes out at −6.17 eV, so neither is given as a value.", "The highest energy at which Cs 5p holds most of the states is −7.41 eV, and the next band begins 2.60 eV above that.", "The remaining notes are on the crystal's structure and ground state.", "The crystal's relaxation began in space group P-3m1 with 14 atoms in the primitive cell, and didn't keep that symmetry.", "The ground state's moments on plutonium are the spins alone, without the orbital moments that spin–orbit coupling brings. The real moments on plutonium, and their order, may be quite different, or they may vanish.", "The magnetic order is undecided, since the lowest states are too close to rank with confidence. The spins lie 7.4 Å or more apart and hardly couple, so they would be paramagnetic at all but the lowest temperatures.", "The electrons with a U may settle in several states, and this is the lowest that a search found in this cell. An order of f orbitals can distort a crystal far more here than it really does."]}, "run_times": {"this_property": ["r²SCAN+U single point with density of states (14 atoms, 48 k-points, 486-point k-mesh for the density of states, spin-polarised): 8.3 min on 16 vCPUs (Intel Xeon)."]}}